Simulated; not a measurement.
{"film": "amorphous La₂Hf₂O₇", "guest": "Co", "charge": "+2", "method": "Plane-wave PAW DFT in our DFT code, at Γ, in fixed periodic cells with one added atom of the guest. Many starts were proposed by a learned potential, and r²SCAN found every structure here, with a cutoff of 330 eV, coarse grids and a held total spin. Energies are single points at those structures, with a free spin and the program's search for lower electronic states, in r²SCAN, r²SCAN+rVV10 and PBEsol at 570 eV, and in HSE06 and DD-PBE0 at 510 eV. (The cutoffs are smooth, and the program's warnings quote their upper ends, 10% higher.) Another method may prefer another site, spin or path than r²SCAN's. DD-PBE0 is PBE0 with 1/ε∞ of exact exchange, here 0.24. A full shell with a wide gap was tested for a magnetic state only in r²SCAN. There is no spin–orbit coupling, and no thermal or zero-point term. A cell's highest filled and lowest empty Kohn–Sham levels are given where they lie at the guest, shifted for its images, which can put them outside the gap.", "cells": "The film is modelled by 6 periodic cells, with no surface, which were chosen from 8 for a low energy and a wide gap. First the learned potential PET-MAD-S 1.6 quenched them from the melt at a median rate of about 80 K/ps, with springs to keep hot anions from pairing. r²SCAN, in an earlier build of our DFT code, then aged each by keeping whichever of over 100 local disturbances lowered it, and r²SCAN+rVV10 relaxed it to zero stress. This record uses 2 of them.", "check_against_measurements": "This film and charge haven't been checked. In the method's main check, which it missed, singly charged ions' barriers in SiO₂ and As₂Se₃ were about a quarter too low. Six looser comparisons were from 56% too low to 31% too high, and four disputed or doubtful measurements were missed by factors of 2 to 9.", "known_errors": "Cells' barriers scatter by a median 21% of their mean. A missed chain leaves a barrier too high, and a missed site too low. Searched twice as hard from another seed, 11 barriers under 2.8 eV moved by a mean of 7% (37% at worst). Higher ones are usually too high: 11 moved by a mean of 12% (39% at worst), mostly downwards. The RPA, at r²SCAN's structures, differed from 113 full shells' barriers by a mean of 4%, and VASP's r²SCAN from 14 barriers by 1%. In cells four times as large, 9 barriers at charge +1 moved by a mean of 1.4%, and 3 other saddles weren't found again. Real films have rarer and deeper traps, and other defects, than a few small cells do.", "film_alone": {"atoms_in_a_cell": {"Hf": 20, "La": 20, "O": 70}, "density_g_per_cm3": 7.73, "r²SCAN_permittivity_at_Γ_as_a_median_of_three_cells": {"static": 21.91, "optical": 4.13}, "gap_at_Γ_eV": {"r²SCAN": 4.1, "r²SCAN+rVV10": 4.03, "PBEsol": 3.6, "HSE06": 5.19, "DD-PBE0": 5.84}}, "definitions": "A cell's barrier is the highest top on the lowest chain of hops found that takes the guest from its lowest site to a site at least 10 Å away, and counts from the lowest site. The search, in r²SCAN, pulled the guest from the low sites in many directions, ran elastic bands between some of them, converged the saddles that mattered, and relaxed to both sides of each. The other methods were run only at the first site and r²SCAN's one or two highest tops, so they can miss their own highest. It's that atom's own barrier, with no field and no other defect. The charge is the whole cell's, and the barrier has no correction for its images. The film's strain energy is that of its atoms as they stand, with the guest taken away, over the untouched film. Its lasting change compares the last site with the first, each emptied and relaxed. Two of the film's atoms count as bonded up to 0.33 Å over their covalent radii's sum, unless both are Si, Ge, B or P and they share two or more N, O or C neighbours. A bond is listed as broken or made only if their distance also changes by over 0.5 Å, and a metal's contacts with metals, Si or Ge aren't listed.", "this_charge's_mean_energy_over_the_stablest_at_mid-gap_eV": {"r²SCAN": 0.0, "HSE06": 0.0}, "mean_barrier_eV": {"r²SCAN": 1.98, "r²SCAN+rVV10": 1.97, "PBEsol": 1.82, "HSE06": 2.13, "DD-PBE0": 2.13}, "methods_spread_percent_of_r²SCAN's": 16, "methods_agree_on_the_cells'_order": true, "rates": {"about": "log₁₀ of the rate a second of such a move, from each method's mean barrier, with an assumed prefactor of 10¹³ a second, no field, and the film and the charge unchanged. An error of 0.2 eV is 1.5 powers of ten at 400 °C.", "100 °C": {"r²SCAN": -13.7, "r²SCAN+rVV10": -13.6, "PBEsol": -11.6, "HSE06": -15.8, "DD-PBE0": -15.8, "r²SCAN's_slowest_and_fastest_cells": [-20.3, -7.1]}, "400 °C": {"r²SCAN": -1.8, "r²SCAN+rVV10": -1.7, "PBEsol": -0.6, "HSE06": -2.9, "DD-PBE0": -2.9, "r²SCAN's_slowest_and_fastest_cells": [-5.5, 1.8]}}, "by_cell": {"cell 1": {"search": "5 paths that a learned potential proposed, 172 pulls and 5 bands met 97 sites and 24 converged saddles, in 7,263 force calls, of which the last 3,735 gained little or nothing.", "barrier_eV": {"r²SCAN": 1.49, "r²SCAN+rVV10": 1.48, "PBEsol": 1.45, "HSE06": 1.56, "DD-PBE0": 1.55}, "r²SCAN": {"lowest_site": {"film's_bonds_changed": {"broken": {"Hf–O": 1, "La–O": 1}, "made": {"La–O": 2}}, "neighbours_Å": "O 1.91, O 1.93, O 1.96, O 1.96, La 3.02", "guest's_Bader_charge_e": 1.22, "cell's_moment_μB": 3.0, "guest's_Hirshfeld_moment_μB": 2.51, "highest_filled_level": {"over_the_film's_valence_edge_eV": 1.28, "share_on_the_guest": 0.75}, "lowest_empty_level": {"over_the_film's_valence_edge_eV": 3.12, "share_on_the_guest": 0.73}, "film's_strain_energy_eV": 3.39, "atoms_within_3.6_Å_of_the_guest_xyz": "O -1.85 0.46 0.16; O 1.51 1.19 0.21; O 0.53 -0.94 1.63; O -0.28 -1.34 -1.40; La 1.22 -2.70 -0.21; Hf 2.36 0.05 1.86; La -0.62 2.94 0.26; La -2.53 -0.85 -1.94; O -0.26 2.55 -2.09; La 1.20 -0.69 -3.25; O 2.70 -1.59 -1.75"}, "highest_top": {"distance_from_the_lowest_site_Å": 9.9, "film's_bonds_changed_since_then": {"broken": {"Hf–O": 1, "La–O": 5}, "made": {"Hf–O": 1, "La–O": 3}}, "neighbours_Å": "O 1.92, O 2.07, O 2.15, O 2.22, O 2.30, La 2.95", "guest's_Bader_charge_e": 1.25, "cell's_moment_μB": 3.0, "guest's_Hirshfeld_moment_μB": 2.57, "highest_filled_level": {"over_the_film's_valence_edge_eV": 0.54, "share_on_the_guest": 0.71}, "lowest_empty_level": {"over_the_film's_valence_edge_eV": 2.52, "share_on_the_guest": 0.78}, "film's_strain_energy_eV": 3.87, "atoms_within_3.6_Å_of_the_guest_xyz": "O 1.28 -0.41 -1.37; O 1.03 1.79 0.00; O 0.12 -1.70 1.32; O -1.80 -0.41 -1.24; O -1.36 1.16 1.44; Hf 2.72 0.87 -0.67; La -2.59 -0.80 1.15; La -0.06 -0.59 -3.22; La 0.66 2.22 2.41; La 2.22 -1.18 2.28; O 3.27 -0.96 0.09"}, "hops": [{"top_eV": 0.98, "neighbours_at_the_top_Å": "O 1.81, O 1.86, O 1.91", "next_site_eV": 0.61, "neighbours_there_Å": "O 1.89, O 2.01, O 2.02, O 2.13, O 2.38, La 2.87", "guest_moves_Å": 2.1, "film's_largest_move_Å": 1.1, "lesser_sites_passed": 2}, {"top_eV": 1.46, "neighbours_at_the_top_Å": "O 1.75, O 1.76", "next_site_eV": 0.5, "neighbours_there_Å": "O 1.80, O 1.87, O 1.88", "guest_moves_Å": 2.4, "film's_largest_move_Å": 0.7}, {"top_eV": 1.44, "neighbours_at_the_top_Å": "O 1.87, O 1.93, O 1.96, La 2.85", "next_site_eV": 1.08, "neighbours_there_Å": "O 1.90, O 1.90, O 2.06, O 2.11, La 2.81", "guest_moves_Å": 2.3, "film's_largest_move_Å": 0.9, "lesser_sites_passed": 2}, {"top_eV": 1.3, "neighbours_at_the_top_Å": "O 1.82, O 1.86, O 2.18, O 2.19, La 2.89", "next_site_eV": 0.16, "neighbours_there_Å": "O 1.91, O 1.92, O 1.95, O 1.96, La 2.92", "guest_moves_Å": 2.2, "film's_largest_move_Å": 0.5, "lesser_sites_passed": 1}, {"top_eV": 0.64, "neighbours_at_the_top_Å": "O 1.95, O 1.97, O 1.99, O 2.08", "next_site_eV": 0.02, "neighbours_there_Å": "O 1.93, O 1.95, O 1.98, O 2.21, O 2.28", "guest_moves_Å": 0.3, "film's_largest_move_Å": 1.9}, {"top_eV": 1.49, "neighbours_at_the_top_Å": "O 1.92, O 2.07, O 2.15, O 2.22, O 2.30, La 2.95", "next_site_eV": 1.17, "neighbours_there_Å": "O 1.93, O 1.98, O 2.01, O 2.14", "guest_moves_Å": 2.8, "film's_largest_move_Å": 1.2, "lesser_sites_passed": 2}], "film's_bonds_changed_at_the_end": {"broken": {"La–O": 3}, "made": {"Hf–O": 1, "La–O": 3}}, "lasting_change_in_the_film_eV": -0.08}}, "cell 2": {"search": "6 paths that a learned potential proposed, 229 pulls and 10 bands met 141 sites and 34 converged saddles, in 11,083 force calls, of which the last 3,879 gained little or nothing.", "barrier_eV": {"r²SCAN": 2.47, "r²SCAN+rVV10": 2.46, "PBEsol": 2.18, "HSE06": 2.7, "DD-PBE0": 2.7}, "r²SCAN": {"lowest_site": {"film's_bonds_changed": {"broken": {"Hf–O": 1, "La–O": 9}, "made": {"Hf–O": 3, "La–O": 8}}, "neighbours_Å": "O 1.93, O 1.98, O 2.02, O 2.07", "guest's_Bader_charge_e": 1.26, "cell's_moment_μB": 3.0, "guest's_Hirshfeld_moment_μB": 2.57, "highest_filled_level": {"over_the_film's_valence_edge_eV": 0.6, "share_on_the_guest": 0.79}, "lowest_empty_level": {"over_the_film's_valence_edge_eV": 2.68, "share_on_the_guest": 0.76}, "film's_strain_energy_eV": 2.85, "atoms_within_3.6_Å_of_the_guest_xyz": "O -1.71 -0.14 -0.89; O 1.08 -1.48 -0.73; O 1.00 1.73 -0.28; O -0.24 -1.35 1.55; La 2.37 0.15 -1.85; O -0.85 1.75 2.33; Hf 0.57 -2.96 0.58; La -2.79 0.65 1.25; O -2.18 2.43 -0.52; O 0.49 0.96 -3.13; La 0.63 0.16 3.32"}, "highest_top": {"distance_from_the_lowest_site_Å": 6.0, "film's_bonds_changed_since_then": {"broken": {"Hf–O": 3, "La–O": 9}, "made": {"Hf–O": 1, "La–O": 11}}, "neighbours_Å": "O 1.87, O 1.97, O 1.98, O 2.24, O 2.39, La 2.65", "guest's_Bader_charge_e": 1.18, "cell's_moment_μB": 3.0, "guest's_Hirshfeld_moment_μB": 2.45, "highest_filled_level": {"over_the_film's_valence_edge_eV": 0.27, "share_on_the_guest": 0.69}, "lowest_empty_level": {"over_the_film's_valence_edge_eV": 2.07, "share_on_the_guest": 0.72}, "film's_strain_energy_eV": 3.52, "atoms_within_3.6_Å_of_the_guest_xyz": "O -1.47 -1.15 -0.14; O 1.27 0.59 -1.38; O 1.63 -0.62 0.95; O -0.81 1.28 1.65; O -1.56 1.65 -0.74; La 1.05 2.41 0.35; Hf -2.59 0.52 0.60; La 0.34 -2.84 0.34; Hf 2.95 -0.38 -0.62; O -0.03 -2.41 -2.19; La 0.31 -0.25 -3.36; O -0.36 -2.42 2.63"}, "hops": [{"top_eV": 0.88, "neighbours_at_the_top_Å": "O 1.81, O 1.89, O 1.91, La 3.44", "next_site_eV": 0.18, "neighbours_there_Å": "O 1.92, O 1.97, O 2.02, O 2.06", "guest_moves_Å": 2.6, "film's_largest_move_Å": 1.7, "lesser_sites_passed": 2}, {"top_eV": 2.37, "neighbours_at_the_top_Å": "O 1.77, O 1.87, O 2.02, La 2.73", "next_site_eV": 1.84, "neighbours_there_Å": "O 1.88, O 2.05, O 2.06, O 2.11, O 2.25, La 2.79", "guest_moves_Å": 2.8, "film's_largest_move_Å": 1.1, "lesser_sites_passed": 1}, {"top_eV": 2.47, "neighbours_at_the_top_Å": "O 1.87, O 1.97, O 1.98, O 2.24, O 2.39, La 2.65", "next_site_eV": 1.28, "neighbours_there_Å": "O 1.91, O 1.96, O 1.97, O 2.13, O 2.19, La 2.75", "guest_moves_Å": 3.0, "film's_largest_move_Å": 1.2, "lesser_sites_passed": 1}, {"top_eV": 2.27, "neighbours_at_the_top_Å": "O 1.82, O 1.91, O 2.00, La 3.36", "next_site_eV": 0.6, "neighbours_there_Å": "O 1.89, O 1.92, O 2.01, O 2.04, O 2.30", "guest_moves_Å": 3.4, "film's_largest_move_Å": 0.6, "lesser_sites_passed": 1}, {"top_eV": 1.01, "neighbours_at_the_top_Å": "O 1.81, O 1.83, O 1.93", "next_site_eV": 0.47, "neighbours_there_Å": "O 1.89, O 1.98, O 1.99, O 2.02", "guest_moves_Å": 1.6, "film's_largest_move_Å": 0.4}, {"top_eV": 1.85, "neighbours_at_the_top_Å": "O 1.88, O 1.91, O 2.09, O 2.38, O 2.50", "next_site_eV": 1.27, "neighbours_there_Å": "O 1.88, O 1.93, O 1.97, O 2.05", "guest_moves_Å": 3.1, "film's_largest_move_Å": 0.7, "lesser_sites_passed": 1}], "film's_bonds_changed_at_the_end": {"broken": {"Hf–O": 4, "La–O": 10}, "made": {"Hf–O": 1, "La–O": 11}}, "lasting_change_in_the_film_eV": 0.08}}}, "run_times": ["further relaxations at one charge, in r²SCAN at the searches' cutoff, in our DFT code, 2 runs (111 atoms): 231 to 290 s each on one H100.", "a stretch of the search for hops, in r²SCAN at the searches' cutoff, in our DFT code, 4 runs (111 atoms): 1,408 to 3,359 s each on one H100.", "searches for saddles and their ends with a learned potential, and not DFT, 4 runs (111 atoms): 209 to 501 s each on one shared H100.", "saddles from proposed paths, in r²SCAN at the searches' cutoff, in our DFT code, 2 runs (111 atoms): 255 to 285 s each on one H100.", "single points in r²SCAN, with the search for lower states, in our DFT code, 8 runs (110 to 111 atoms): 122 to 3,428 s each on 8 vCPUs (AMD EPYC 9755, Intel Xeon 6975P-C).", "single points in r²SCAN, then r²SCAN+rVV10, then PBEsol, with the search for lower states, in our DFT code, 6 runs (111 atoms): 405 to 1,042 s each on 8 vCPUs (AMD EPYC 9755).", "single points in HSE06, then DD-PBE0, with the search for lower states, in our DFT code, 6 runs (111 atoms): 49 to 79 s each on one H100.", "relaxations of the film with the guest taken out, in r²SCAN at the searches' cutoff, in our DFT code, 2 runs (110 atoms): 590 to 640 s each on 4 vCPUs (AMD EPYC 9755).", "bands that could complete a lower chain, in r²SCAN at the searches' cutoff, in our DFT code (111 atoms): 144 s on one H100."]}